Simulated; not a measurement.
{"formula": "LuPd", "space_group": "Pm-3m", "property": "relaxed structure and ground state", "method": {"name": "AM05", "program": "VASP 6.6.1", "in_general": "The crystal is relaxed with density functional theory in VASP, a plane-wave PAW code, using AM05, a GGA functional, with spin. DFT starts from a learned potential's guess (PET-MAD or PET-OMat) where that lies near the starting structure, and from the starting structure too where the guess goes far. A few collinear magnetic orders are tried wherever a moment survives, and the relaxation keeps the starting symmetry unless such an order lowers it. All this is at 0 K, for perfectly ordered crystals, without zero-point energy, spin–orbit coupling, a Hubbard U or long-range dispersion forces. VASP gives the energies, forces and stresses, and our own optimiser moves the atoms and the cell, with the stress corrected for the finite cutoff."}, "values": {"volume_Å3_per_atom": 19.58, "density_g_per_cm3": 11.93, "formation_energy_eV_per_atom": -0.881, "band_gap_eV": 0.0, "magnetic_order": "none"}, "structure": {"cell": {"a": 3.396}, "sites": [["Lu", "1a", 0, 0, 0], ["Pd", "1b", 0.5, 0.5, 0.5]], "relaxed_in": "AM05", "starting_structure": "a measured one from the Crystallography Open Database", "before_relaxation": {"space_group": "Pm-3m", "cell": {"a": 3.422}, "sites": [["Lu", "1a", 0, 0, 0], ["Pd", "1b", 0.5, 0.5, 0.5]]}}, "measured": ["Measured at an unlisted temperature: a = 3.422 Å (Walter and Wohlleben, Physical Review B 35, 3576, 1987; COD 1523057). The relaxed volume is 2.3% smaller."], "notes_on_the_results": {"notes": ["Relaxed LuPd: space group Pm-3m, 2 atoms in the primitive cell, 19.58 Å³ per atom, 11.93 g/cm³", "Neighbours: Lu has 8 Pd at 2.94 Å and 6 Lu at 3.40 Å. Pd has 8 Lu at 2.94 Å and 6 Pd at 3.40 Å.", "Formation energy: −0.881 eV per atom, from hcp Lu (space group P6_3/mmc) and fcc Pd (space group Fm-3m).", "Magnetism: no moments. No lower state came from starting with parallel spins.", "Band gap (AM05): none, so it is a metal. The density of states at the Fermi level, averaged over about 0.1 eV, is 0.56 per eV per atom."]}, "run_times": {"this_calculation": ["VASP, AM05 single point, 3 runs (2 atoms, light settings): from 16 s (11×11×11 k-mesh) to 17 s (11×11×11 k-mesh, spin-polarised) on 16 vCPUs (AMD EPYC), summing to 50 s.", "The learned potential PET-OMat, finite-difference Hessian to precondition DFT's relaxation, 2 runs (2 atoms): 7 to 8 s each on 4 vCPUs (AMD EPYC).", "VASP, AM05 relaxation, 2 runs (2 atoms, 3 steps): 42 s (1,372 k-points) and 46 s (2,916 k-points) on 16 vCPUs (AMD EPYC).", "VASP, AM05 single point with band energies (2 atoms, 1,024 k-points, bands at 118 k-points): 17 s on 16 vCPUs (AMD EPYC).", "Together these used 42 vCPU-minutes."]}}